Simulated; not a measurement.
{"formula": "C4H14F2N2O10P2U2", "space_group": "P-1", "property": "refractive index and optical absorption", "method": {"name": "r²SCAN+rVV10 by independent particles, moved to HSE06's gap, without excitons, local fields, phonons or spin–orbit coupling", "program": "dft", "known_error": "In our tests on 54 crystals with direct gaps over 1.2 eV, it missed the refractive index measured below the gap by 3% on average, while Abbe numbers were about a quarter too high, and absorption near the edge was often only half the measured."}, "notes": ["Local fields would lower the index and the absorption most for light polarised perpendicular to its layers. In our tests on four layered semiconductors, that index less the one within the layers was 0.2 to 0.6 too high, so a large birefringence may be half the real one, and a small one many times too small or of the wrong sign. With an empty 5f shell, the real absorption can begin far under HSE06's gap. UO₃'s begins about 1 eV under it (Wei et al., Chem. Sci. 16, 6744, 2025), and uranyl salts absorb from 2.5 eV (Skrodzki et al., Sci. Rep. 8, 11629, 2018), though our HSE06 gives UO₂F₂ a gap of 5.0 eV. If p, d or f levels of uranium form a band edge, spin–orbit coupling mixes them, which can brighten a weak or forbidden transition, though not one that parity forbids, and can shrink the spread between polarisations. r²SCAN+rVV10 misplaces the f levels of uranium, so the transitions from or to them are unreliable.", "The onsets share the error of HSE06's gap.", "The remaining notes are on the crystal's structure and ground state.", "Where empty 5f levels set the gap, that in r²SCAN+rVV10 can be far narrower than a hybrid functional's, and we haven't tested it against measurement.", "With spin–orbit coupling a gap in r²SCAN+rVV10 is usually too narrow, so it needn't be nearer the real one than the gap without."], "caution": "Some of these results are doubtful; see the notes after them.", "values": {"refractive_index_at_long_wavelengths": 1.68, "electronic_permittivity": 2.83, "refractive_index_at_589_nm": 1.7, "refractive_index_at_589_nm_by_polarisation": {"at 36° from c": 1.67, "at 14° from b": 1.68, "at 6° from a": 1.76}, "birefringence_at_long_wavelengths": 0.098, "birefringence_at_589_nm": 0.095, "abbe_number": 43, "onset_of_direct_absorption_at_1_per_μm_eV": 4.59, "onset_above_band_gap_eV": 0.11, "onset_of_direct_absorption_at_10_per_μm_eV": 4.72, "direct_absorption_at_589_nm_per_μm": 0, "efficiency_of_an_ideal_solar_cell_0.5_μm_thick_by_direct_absorption_percent": 0.0}, "structure": {"cell": {"a": 6.563, "b": 6.883, "c": 9.009, "alpha": 102.76, "beta": 109.6, "gamma": 97.99}, "sites": [["N", "2i", 0.1791, 0.4077, 0.4887], ["H", "2i", 0.0664, 0.8024, 0.7272], ["H", "2i", 0.11, 0.7979, 0.5437], ["H", "2i", 0.1488, 0.4582, 0.7174], ["H", "2i", 0.2376, 0.4851, 0.4184], ["H", "2i", 0.2718, 0.3609, -0.0226], ["H", "2i", 0.2776, 0.3048, 0.5106], ["H", "2i", 0.3728, 0.6327, 0.7127], ["U", "2i", 0.3159, 0.882, 0.2558], ["C", "2i", 0.0578, 0.703, 0.6123], ["C", "2i", 0.1996, 0.551, 0.6466], ["P", "2i", 0.1807, 0.3303, 0.0927], ["O", "2i", 0.0728, 0.7191, 0.9901], ["O", "2i", 0.0797, 0.889, 0.3123], ["O", "2i", 0.2668, 0.5274, 0.2367], ["O", "2i", 0.2651, 0.1567, 0.1547], ["O", "2i", 0.4394, 0.1262, 0.7879], ["F", "2i", 0.5014, 0.1797, 0.4847]], "relaxed_in": "r²SCAN+rVV10", "starting_structure": "a measured one from the Crystallography Open Database"}, "ground_state": {"method": "r²SCAN+rVV10", "program": "dft", "energy_above_hull_meV_per_atom": 126, "magnetic_order": "none"}, "notes_on_the_results": {"notes": ["Every transition is moved up by 1.74 eV, which makes the least direct gap 4.49 eV, as in HSE06. That is also its band gap, to within 0.02 eV.", "The transition across r²SCAN+rVV10's least direct gap, at Γ, is forbidden or nearly so: its Kane energy 2|p|²/m is under 0.01 eV. No transition at that point up to 3.0 eV higher has a mean Kane energy of 1 eV.", "Some polarisation reaches 1 per μm at 4.54 eV, and at 5.66 eV all of them do, a spread of 1.12 eV. The first polarisation lies at 7° from b and the last at 19° from a, 89° apart.", "Up to 11 eV, the mean ε₂, smoothed, has peaks of 0.91 at 4.9 eV, 1.1 at 5.6 eV and 1.4 at 9.3 eV.", "Spin–orbit coupling, which is left out, narrows the least direct gap by 0.14 eV, and may move the onsets by as much.", "A uranyl group also absorbs light from about 2.5 eV (Skrodzki et al., 2018, Sci. Rep. 8, 11629), by an excitation within the group, which a band gap leaves out."]}, "run_times": {"this_property": ["HSE06 single point with band energies (36 atoms, 36 k-points, bands at 6 k-points): 3.0 min on 32 vCPUs (AMD EPYC).", "r²SCAN+rVV10 single point with independent-particle optics, 2 runs (36 atoms, 48 k-points): 31 s (1 k-point for the optics, 75 empty bands) and 4.4 min (112 empty bands) on 16 vCPUs (AMD EPYC).", "Together these used 2.9 vCPU-hours."]}}